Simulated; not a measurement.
{"fragment": "Mo(CH2CHCH2)Cp(CO)2", "formula": "MoC10H10O2", "covered_by": "CO*, 16 in the cell, or 9.1 a nm²", "abbreviations": {"Cp": "cyclopentadienyl, C5H5"}, "face": "Mo(110)", "about": "Part of a network of reactions for the thermal atomic layer deposition of Mo on itself. The slab was cut from the crystal at rev-vdW-DF2's lattice (a = 3.149 Å), and is 6.7 Å thick, with its lowest 50% of atoms held. In rev-vdW-DF2's tests of this slab with Cl, CO and an adatom, a finer k-mesh than the energies' moved an energy of adsorption by up to 0.03 eV (1.5%), a wider cell (where the site was the same) by 0.02 eV (0.8%), and more held layers by 0.02 eV (0.9%), where the percentages are of those energies' mean size. ", "method": "Plane-wave PAW DFT in our DFT code. rev-vdW-DF2 made the structures and vibrations, from starts that learned potentials proposed, and r²SCAN+rVV10, optB88-vdW and RPBE are single points on those structures. optB88-vdW is close kin to rev-vdW-DF2, so their agreement shows little. RPBE has no dispersion, so it binds large fragments too weakly, to the slab and to each other. A star marks what is adsorbed. Energies are electronic, with no zero-point energy unless they say so. PET-MAD ran with D3 dispersion. The slab is Mo100, with its lowest 50 atoms held, in a cell of 1.75 nm² by 25 Å, with a dipole correction. Its k-mesh is 2×2 shifted for structures and 3×3 for energies, which are extrapolated from a Gaussian smearing of 0.2 eV. Each energy had a search for lower electronic states. rev-vdW-DF2's also tested for a magnet, and the other methods have spin only where it found one. In a bond or a structure the slab's atoms are marked (s) and the layer's (l), and z is from the slab's highest atom under the layer alone. Atoms count as bonded within 1.22 times the sum of their covalent radii plus 0.1 Å, and hollows of different stacking aren't told apart. Wavenumbers are with the slab held still, so by the reduced mass the stretch of a bond to one of its atoms is too low, by up to about half where that atom is much the lighter. The layer is held still too, so the stretch of a heavy atom's bond to one of its light atoms can be several times too low. The layer's copies are spectators, and whatever the equation names is added to them. Every structure has that same count, which stay whole on the slab but are arranged anew, and its energy is taken against the layer alone, as its own search arranged it, which needn't be the lowest way. What is added can squeeze the spectators into the rest of a small cell, which can cost more than on a wide face at this coverage. Only a metal atom that is added, bare or in a complex, may bond to spectators, and not if one of its ligands is their like. Any other bond to one counts as another species, and so as another step. Whether such a layer would form, or last at a process's temperature, isn't tested here.", "the_layer_alone_in_rev-vdW-DF2": {"copies_by_their_bonds": {"C to 1 Mo": 5, "C to 3 Mo": 4, "C to 2 Mo": 3, "C to 2 Mo; O to 1 Mo": 2, "C to 3 Mo; O to 1 Mo": 1, "C to 4 Mo; O to 2 Mo": 1}}, "known_errors": ["Against 9 binding energies of H, O and small molecules on Ru, Rh and Ir, derived from measurements, the mean absolute error was 0.33 eV (29% of the mean size) in rev-vdW-DF2, 0.49 (43%) in r²SCAN+rVV10, 0.33 (29%) in optB88-vdW and 0.29 (25%) in RPBE. In rev-vdW-DF2, all of them were too strong. RPBE's error is mostly that of NH₃ and two alkanes, which it binds too weakly or not at all. In rev-vdW-DF2, 7 differences between them of over 0.2 eV (0.61 on average) were 25% off, and 100% had the right sign. So rev-vdW-DF2 missed our pass mark (0.2 eV and 25%, with differences under 50% off and 85% right in sign). Trends between faces are barely tested. No measured case had a halogen, a precursor or a large ligand, or was on Mo or a compound.", "In all 26 whole reactions that were checked against tabulated enthalpies (of metal halides, carbonyls and RuO₄), all four methods put the way from the gaseous precursor to the film too far uphill, by a mean 1.6 to 1.9 eV a molecule (47% to 57% of the mean size). Their spread doesn't show this error, and how it's shared among the steps is unknown.", "That check is of clean faces. Among spectators only two values were checked, water's binding among O on Ru and CO's barrier to burning among O on Rh (with 0.44 of a layer, against the measured 0.5), and the mean absolute error was 0.18 eV (20% of the mean size) in rev-vdW-DF2, 0.33 (37%) in r²SCAN+rVV10, 0.18 (21%) in optB88-vdW and 0.27 (30%) in RPBE. These are too few for a pass.", "A lower arrangement may exist. A fragment that is no step's reactant has seldom had such a start.", "Of 161 random states and tops on covered faces, a search twice as long from another seed found one lower by over 0.1 eV for 29 (18%), by 1.12 eV at most, and only a higher one for 25. It found one for 1 of the 2 that had none.", "In 14 random cases with no spin in the narrower cells, VASP's r²SCAN+rVV10 gave the saddles' heights over their two ends within 0.008 eV of this program's on average (1.0% of their mean size), and 0.04 eV at worst."], "search": "The learned potential PET-MAD relaxed 56 starts, and then 32 changes to the lowest. The starts brought the free molecule down onto the layer or into a hole in it, or took its poses from the clean face, so a lower form may lie behind a barrier. Some were set aside, as it bonded to a spectator (7 starts). Another learned potential relaxed the lowest again. DFT relaxed 5 of the proposed structures. The given state is from one that was taken from the path of a step.", "reaction": "Mo(CH2CHCH2)Cp(CO)2(g) → Mo(CH2CHCH2)Cp(CO)2*", "its_energy_eV": {"covered": {"rev-vdW-DF2": -2.99, "r²SCAN+rVV10": -3.39, "optB88-vdW": -2.76, "RPBE": 1.27, "range": "4.66 eV, 179% of their mean size (0.63 eV without RPBE)", "signs": "differ, but only by RPBE's"}, "clean": {"rev-vdW-DF2": -5.17, "r²SCAN+rVV10": -5.74, "optB88-vdW": -4.85, "RPBE": -2.33}}, "rise_from_the_clean_face_eV": {"rev-vdW-DF2": 2.19, "r²SCAN+rVV10": 2.35, "optB88-vdW": 2.09, "RPBE": 3.6, "range": "1.51 eV, 59% of their mean size (0.26 eV without RPBE)", "signs": "agree"}, "in_rev-vdW-DF2": {"bonded": "Mo to 3 Mo; C to 2 Mo (×2); H to 1 Mo; C to 1 Mo; C to 3 Mo (×2); O to 2 Mo (×2)", "bonded_on_the_clean_face": "Mo to 4 Mo; C to 3 Mo (×3); H to 1 Mo; C to 1 Mo; C to 2 Mo; O to 1 Mo; O to 2 Mo", "bonds_to_the_slab_Å": {"Mo1–Mo(s)": [2.84, 2.87, 3.02], "C2–Mo(s)": [2.25, 2.42], "H3–Mo(s)": [2.0], "C5–Mo(s)": [2.25], "C7–Mo(s)": [2.4, 2.44], "C20–Mo(s)": [2.2, 2.3, 2.4], "O21–Mo(s)": [2.14, 2.29], "C22–Mo(s)": [2.14, 2.3, 2.31], "O23–Mo(s)": [2.11, 2.34]}, "own_bonds_Å": {"Mo1–C2": 2.48, "C2–H3": 1.15, "Mo1–H4": 1.94, "C2–H4": 1.17, "C2–C5": 1.49, "C5–C7": 1.45, "Mo1–C10": 2.36, "Mo1–C12": 2.36, "C10–C12": 1.42, "Mo1–C14": 2.35, "C12–C14": 1.43, "Mo1–C16": 2.35, "C14–C16": 1.42, "Mo1–C18": 2.34, "C10–C18": 1.43, "C16–C18": 1.42, "Mo1–C20": 1.99, "C20–O21": 1.33, "Mo1–C22": 2.04, "C22–O23": 1.34}, "bader_charge_e": -1.99, "bader_charges_e": {"Mo1": 1.27, "C2": -0.45, "C5": -0.18, "C7": -0.35, "C10": -0.13, "C12": -0.11, "C14": -0.09, "C16": -0.09, "C18": -0.13, "C20": -0.15, "O21": -1.08, "C22": -0.18, "O23": -1.06}, "work_function_eV": {"the_layer_alone": 6.41, "with_it": 5.52}, "wavenumbers_cm-1": "75 94 105 149 160 169 227 231 254 284 301 310 322 326 330 344 357 397 401 421 440 467 507 515 526 581 590 594 694 767 806 821 822 833 852 887 904 933 952 962 997 1010 1022 1051 1061 1061 1114 1118 1149 1166 1180 1248 1314 1349 1358 1385 1412 1419 1494 2220 2497 2925 3042 3099 3119 3136 3154 3163 3174", "to_the_nearest_spectators_Å": ["H9–O(l) 2.18", "H9–O(l) 2.20", "H6–O(l) 2.36"], "structure_Å": "Mo1 0.00 0.00 2.28; C2 -1.23 2.09 1.74; H3 -2.38 2.13 1.76; H4 -1.26 1.41 2.70; C5 -0.78 3.47 2.07; H6 -1.36 4.05 2.79; C7 0.61 3.86 1.90; H8 1.32 3.01 1.92; H9 0.94 4.69 2.52; C10 -0.66 0.29 4.52; H11 -1.55 0.86 4.80; C12 -0.61 -1.11 4.27; H13 -1.45 -1.79 4.29; C14 0.74 -1.45 3.98; H15 1.11 -2.45 3.75; C16 1.53 -0.26 4.04; H17 2.60 -0.20 3.86; C18 0.67 0.82 4.36; H19 0.96 1.86 4.48; C20 1.66 0.54 1.33; O21 2.97 0.62 1.54; C22 -0.11 -1.77 1.27; O23 0.26 -3.03 1.54; Mo(s) -1.80 -0.85 0.00; Mo(s) 1.01 -0.81 -0.28; Mo(s) 0.03 1.62 -0.06; Mo(s) -2.65 1.82 -0.20; Mo(s) -0.78 4.33 -0.01; Mo(s) 1.85 4.24 -0.17; Mo(s) 2.78 1.75 -0.27; Mo(s) 3.74 -0.74 -0.13; Mo(s) -0.82 -3.37 -0.24; Mo(s) 1.85 -3.39 -0.13; O(l) 2.42 6.28 2.71; O(l) -0.42 6.40 2.74; O(l) -3.64 4.62 2.99"}, "doubts": ["Some of these results are doubtful; see the notes after them."], "notes_on_the_results": {"doubts": ["On PET-MAD 19 of 112 starts of Mo(CH2CHCH2)Cp(CO)2* on the clean face broke up, so it may split as it lands. Its state is only the lowest that stayed whole."]}, "run_times": ["a search for a fragment's layers with the learned potential PET-MAD (166 atoms): 9,360 s on 16 vCPUs (AMD EPYC).", "anneals by molecular dynamics, and relaxations with a learned potential, and not DFT (132 atoms): 78 s on one shared H100.", "relaxations with a learned potential, and not DFT, 2 runs (132 to 155 atoms): 2 to 4 s each on one shared H100.", "rev-vdW-DF2 relaxation of a slab in our DFT code, 9 runs (132 to 155 atoms): 225 to 1,203 s each on 16 vCPUs (AMD EPYC, Intel Xeon).", "rev-vdW-DF2 single point on a slab in our DFT code, with a search for lower electronic states, 4 runs (132 atoms): 73 to 720 s each on 16 vCPUs (AMD EPYC).", "a search for a fragment's poses with the learned potential PET-MAD (123 atoms): 1,533 s on 16 vCPUs (AMD EPYC).", "a search for a fragment's poses among spectators with the learned potential PET-MAD (155 atoms): 2,182 s on 16 vCPUs (Intel Xeon).", "r²SCAN+rVV10 single point on a slab in our DFT code, with a search for lower electronic states, 3 runs (132 to 155 atoms): 376 to 405 s each on 16 vCPUs (AMD EPYC).", "optB88-vdW single point on a slab in our DFT code, with a search for lower electronic states, 3 runs (132 to 155 atoms): 128 to 215 s each on 16 vCPUs (AMD EPYC, Intel Xeon).", "RPBE single point on a slab in our DFT code, with a search for lower electronic states, 3 runs (132 to 155 atoms): 113 to 154 s each on 16 vCPUs (AMD EPYC, Intel Xeon).", "a run of our DFT code that needed more memory, 3 runs (132 to 155 atoms): 184 to 646 s each on 16 vCPUs (AMD EPYC, Intel Xeon).", "rev-vdW-DF2 single point on a slab in our DFT code, with a search for lower electronic states, 3 runs (132 to 155 atoms): 299 to 664 s each on 32 vCPUs (AMD EPYC).", "rev-vdW-DF2 force constants of an adsorbate by finite differences in our DFT code, 4 runs (155 atoms): 1,842 to 4,567 s each on 16 vCPUs (AMD EPYC, Intel Xeon).", "rev-vdW-DF2 relaxation with a molecule's height held in our DFT code, with the learned potential PET-MAD choosing the steps (155 atoms): 4,875 s on 16 vCPUs (Intel Xeon).", "r²SCAN+rVV10 single point on a slab in our DFT code, with a search for lower electronic states (155 atoms): 485 s on 32 vCPUs (AMD EPYC).", "optB88-vdW single point on a slab in our DFT code, with a search for lower electronic states (155 atoms): 373 s on 32 vCPUs (AMD EPYC).", "RPBE single point on a slab in our DFT code, with a search for lower electronic states (155 atoms): 877 s on 32 vCPUs (Intel Xeon)."]}